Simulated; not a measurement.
{"formula": "CsFeHfS3", "space_group": "P-1", "property": "relaxed structure and formation energy", "method": {"name": "r²SCAN", "program": "dft", "known_error": "On compounds other than oxides and halides in our tests, it missed measured formation enthalpies by 0.06 eV per atom and volumes by 1.6% on average. Its competing phases and elements may have used any of our builds. Put on one zero, their energies agreed within 0.13 meV per atom in nine of ten, but about one magnetic run in fifty ended in another state."}, "notes": ["A learned potential took the relaxation's first steps, and DFT finished it. No distortion of lower symmetry was looked for, except any that an order of spins or orbitals brings, so the crystal may be unstable against one.", "The values with spin–orbit coupling rest on a further run, with no atom moved and the spins started along c. All the others leave it out.", "The hull is built from a list of measured and predicted phases of these elements, in the same method. Most of those were relaxed by a learned potential and then loosely by DFT, which in a few left the potential's cell as it was.", "In our tests the cohesive energies of 22 transition metals missed by 0.4 eV per atom on average, and a compound carries its elements' errors in proportion.", "A label such as Cs1 counts that element's sites, in the structure's order.", "Our list of phases has no other structure of this formula, so none was compared.", "Its gap is called direct or indirect in the zone of the magnetic cell, which is twice as large as the crystal's primitive cell and folds its bands.", "r²SCAN's large moments can open a gap in a chalcogenide or pnictide of Fe, Co or Ni that is really a metal, as FeSe is, though a real gap may also be over twice as wide.", "r²SCAN can choose the wrong magnetic order, or give one to a crystal that really has none.", "r²SCAN puts the magnetic metals Cr, Fe and Co too low in energy beside many of their compounds, so this crystal's energy above the hull may be too high."], "structure": {"cell": {"a": 7.489, "b": 9.102, "c": 9.724, "alpha": 116.29, "beta": 90.3, "gamma": 90.2}, "sites": [["Cs", "2i", 0.1234, 0.2685, 0.248], ["Cs", "2i", 0.3763, 0.7315, 0.7544], ["Fe", "2i", 0.1077, 0.4224, 0.9037], ["Fe", "2i", 0.3645, 0.5931, 0.1085], ["Hf", "2i", 0.1255, 0.8106, 0.3381], ["Hf", "2i", 0.3854, 0.1814, 0.6567], ["S", "2i", 0.1255, 0.7171, 0.0487], ["S", "2i", 0.1276, 0.9812, 0.6399], ["S", "2i", 0.1298, 0.3681, 0.6463], ["S", "2i", 0.3732, 0.6319, 0.3614], ["S", "2i", 0.3743, 0.023, 0.3594], ["S", "2i", 0.374, 0.3057, 0.9487]], "relaxed_in": "r²SCAN", "before_relaxation": {"source": "a calculated one from the Alexandria database", "space_group": "P2_1/m", "cell": {"a": 9.169, "b": 3.719, "c": 9.74, "beta": 116.38}, "sites": [["Cs", "2e", 0.2293, 0.25, 0.2549], ["Fe", "2e", 0.0686, 0.25, 0.5973], ["Hf", "2e", 0.6817, 0.25, 0.161], ["S", "2e", 0.1341, 0.25, 0.8551], ["S", "2e", 0.5246, 0.25, 0.8604], ["S", "2e", 0.7898, 0.25, 0.4482]]}}, "values": {"formation_energy_eV_per_atom": -1.431, "energy_above_hull_meV_per_atom": 23, "cohesive_energy_eV_per_atom": 4.86, "band_gap_eV": 0.4, "gap_is_direct": true, "least_direct_gap_eV": 0.4, "density_g_per_cm3": 5.18, "volume_Å3_per_atom": 24.76, "magnetic_order": "antiferromagnetic", "kind_of_order_is_decided_in_this_method": true, "net_moment_μB_per_formula_unit": 0.0, "formation_energy_with_spin_orbit_eV_per_atom": -1.429, "band_gap_with_spin_orbit_eV": 0.4, "dimensions_of_bonding": 3, "is_polar": false, "nearest_neighbours_Å": {"Fe–S": 2.32, "Hf–S": 2.54, "Cs–S": 3.44}, "neighbours": {"Cs1 and Cs2": "7 S at 3.44 to 3.61 Å", "Fe1": "4 S at 2.32 to 2.42 Å, 2 Fe at 2.41 and 2.70 Å and 2 Hf at 2.93 and 3.21 Å [FeS₄ tetrahedron, angles 103 to 119°]", "Fe2": "4 S (1 at 2.32, 2 at 2.33 and 1 at 2.38 Å), 2 Fe at 2.70 and 2.89 Å and 2 Hf at 2.87 and 2.95 Å [FeS₄ tetrahedron, angles 104 to 115°]", "Hf1 and Hf2": "6 S at 2.54 to 2.64 Å and 2 Fe at 2.87 to 3.21 Å [HfS₆ octahedron, angles 82 to 100°]", "S1 and S6": "3 Fe at 2.32 to 2.42 Å, 1 Hf at 2.55 Å and 2 Cs at 3.48 to 3.61 Å", "S2": "3 Hf (1 at 2.60, 1 at 2.63 and 1 at 2.64 Å) and 2 Cs at 3.47 and 3.48 Å", "S3 and S4": "1 Fe at 2.33 Å, 2 Hf at 2.54 to 2.60 Å and 3 Cs at 3.51 to 3.56 Å", "S5": "3 Hf (1 at 2.55, 1 at 2.60 and 1 at 2.62 Å) and 2 Cs at 3.44 and 3.45 Å"}, "shortest_distances_of_other_pairs_Å": {"Hf–Hf": 3.66, "Cs–Cs": 3.74}, "lowest_mixture_of_other_formulas": [{"formula": "CsHf4S8", "space_group": "R-3m", "share_of_atoms": 0.382, "formation_energy_eV_per_atom": -1.852, "structure_is_from": "Alexandria"}, {"formula": "Cs2HfS3", "space_group": "Cmcm", "share_of_atoms": 0.294, "formation_energy_eV_per_atom": -1.77, "structure_is_by_analogy": true}, {"formula": "CsFe2S3", "space_group": "Cmcm", "share_of_atoms": 0.235, "formation_energy_eV_per_atom": -0.96, "structure_is_from": "the Materials Project"}, {"formula": "Fe", "share_of_atoms": 0.088}], "energy_above_that_mixture_meV_per_atom": 23}, "notes_on_the_results": {"notes": ["The crystal's relaxation began in space group P2_1/m with 12 atoms in the primitive cell, and didn't keep that symmetry.", "Through its 4 S, each Fe shares edges with 2 Fe and 2 Hf, and corners with 2 Fe (Fe–S–Fe 99 to 114°) and 1 Hf. Through its 6 S, each Hf shares edges with 2 Fe and 4 Hf, and a corner with 1 Fe. That count leaves out Cs.", "The formation energy is relative to bcc Cs, ferromagnetic bcc Fe, hcp Hf and orthorhombic S₈."]}, "run_times": {"relaxation_and_ground_state": ["The learned potential PET-OMat, first guess at the structure, which DFT may not use (12 atoms): 8 s on 4 vCPUs (AMD EPYC).", "r²SCAN single point, 2 runs (12 atoms): 24 s (36 k-points, spin-polarised) and 26 s (120 k-points, light settings) on 4 vCPUs.", "r²SCAN single point, 27 runs (spin-polarised): from 11 s (12 atoms, 120 k-points, light settings) to 3.0 min (48 atoms, 32 k-points, light settings) on 16 vCPUs, summing to 24 min.", "r²SCAN relaxation, 6 runs (spin-polarised): from 39 s (12 atoms, 72 k-points, 6 steps) to 5.0 min (48 atoms, 18 k-points, 9 steps) on 16 vCPUs (Intel Xeon), summing to 11 min.", "r²SCAN single point, 5 runs (spin-polarised, light settings): from 30 s (12 atoms, 120 k-points) to 2.8 min (12 atoms, 128 k-points) on 16 vCPUs, summing to 6.9 min.", "r²SCAN single point with band energies, 3 runs (48 atoms, spin-polarised): from 42 s (12 k-points, bands at 13 k-points) to 6.4 min (36 k-points, bands at 106 k-points) on 16 vCPUs (Intel Xeon), summing to 12 min.", "r²SCAN+SOC single point with band energies (48 atoms, 12 k-points, bands at 13 k-points): 4.7 min on 16 vCPUs (Intel Xeon).", "Together these used 16 vCPU-hours."]}}